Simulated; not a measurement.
{"compound": "Hf(C9H20N3)2Cl2", "formula": "C18H40Cl2HfN6", "g_per_mol": 589.9, "ligands_with_charges_guessed_from_their_bond_lengths": {"C9H20N3": "CCN=C([N-]C(C)(C)C)N(C)C, bound by 2 N in the start", "Cl": "[Cl-], bound by 1 Cl in the start"}, "crystal": "This packing is hypothetical. The start is the measured structure of Zr(C9H20N3)2Cl2 (at 260 K, Fernández-Galán et al., 2012, doi:10.1021/om300942p; COD 4079686), with its Zr replaced by Hf. A real crystal of the compound, if there is one, may pack or join in another way, which would probably make it less volatile. Some of its sites were disordered, and only one of each was kept. As it's used here, it's in P2_1/c and is made of molecules, with 4 C18H40Cl2HfN6 in a primitive cell.", "method": "Plane-wave PAW DFT in VASP 6.6.1, at 520 eV, without spin–orbit coupling. rev-vdW-DF2 relaxed the crystal, with its cell and in its starting symmetry unless a mode at Γ proved clearly unstable, and the free molecule. r²SCAN-D4, r²SCAN+rVV10 and, in all but the dearest crystals, PBE0-D4 are single points on those structures. The compound is taken to stay this crystal and to evaporate whole: melting, other crystal forms, the loss of a ligand and decomposition weren't calculated, so a value doesn't show that it can be sublimed. Each molecule is in a cube that keeps it over 9 Å from its images, with a dipole correction. The crystal's k-mesh is 2×1×1 for its energies, in a primitive cell of 12.0×14.2×15.6 Å, and repeats over at least 10.5 Å for its relaxation. PBE0's exact exchange is cut off at 7 Å in both phases. No larger or smaller molecule was tried in the vapour. Its vibrations weren't calculated, so it has no vapour pressure, and the crystal's stability is untested.", "known_errors": ["In a check against measurements, rev-vdW-DF2 met our marks for enthalpies and temperatures, but missed our mark for changes between like compounds. They're mostly halides, carbonyls, cyclopentadienyls and β-diketonates, with no amide or alkoxide. Some vibrations, single points and gases' shapes were redone after its first scores.", "On 69 measured crystals the enthalpy's mean error was 13% in rev-vdW-DF2, 13% in r²SCAN-D4, 19% in r²SCAN+rVV10 and 11% in PBE0-D4, with biases of +8%, +3%, +17% and +3%. Part of that is the measurements', as two of one compound differ by 13% on average, in the 39 that have several. In rev-vdW-DF2 the change between 92 like pairs was off by 14 kJ/mol (81% of its mean size), with the right sign in 40 of the 53 changes of 10 kJ/mol or more.", "On 29, the kelvins at which a measured pressure is reached were off by 8%, 12%, 8% and 12%, in that order of methods, and the pressures by a mean 1.0, 1.6, 1.0 and 1.7 powers of ten. For the 16 metal-organics, hypothetical packings included, log10 of the calculated pressure over the measured one averaged +1.2, +1.9, +0.1 and +2.4, and 9 M(acac)3's entropies of sublimation were 12 to 20% too high, which r²SCAN+rVV10's high enthalpies offset.", "Hypothetical packings were off by 24% in 25 enthalpies and 15% in 6 temperatures, in rev-vdW-DF2. The worst temperature, ZrBr4's, was off by -44%.", "A second DFT program, our DFT code, repeated 44 early crystals' static energies on the same structures. It differed by a mean 1.5% in r²SCAN+rVV10, but was always lower in rev-vdW-DF2: by 4 to 7% for compounds with carbon, and by up to 18% for halides.", "In small crystals, 680 eV (six tested) or finer grids (five) moved the static energies by 0.6% at most. Another 3 Å on the least vacuum and the mesh's least repeat (eleven) moved them by up to 0.3%, or 2% in SbI3. A larger cell for the vibrations moved six crystals' entropies by up to 1.6%, and their lowest optical modes by up to 7%, but in 39 whose first cell had forces of over 0.04 eV/Å it moved the entropy by up to 6%, and in 17 of those a low mode by 10 to 58%. ", "For a random 30 early molecules of over 35 atoms, a longer search of the gas's shapes, from another seed, gained at most 0.6 kJ/mol (0.3% of the static energy). "], "spin": {"net_unpaired_electrons": "0", "about": "No other spin of the crystal's own molecule was calculated."}, "sublimation": [{"change": "Hf(C9H20N3)2Cl2, crystal → Hf(C9H20N3)2Cl2, gas", "static_energy_kJ_per_mol": {"rev-vdW-DF2": 162.8, "r²SCAN-D4": 143.8, "r²SCAN+rVV10": 170.5, "PBE0-D4": 134.4, "range": "36.1 kJ/mol, 24% of their mean size"}, "enthalpy_at_298_K_kJ_per_mol_guessed_as_2RT_less": {"rev-vdW-DF2": 157.9, "r²SCAN-D4": 138.8, "r²SCAN+rVV10": 165.5, "PBE0-D4": 129.4, "range": "36.1 kJ/mol, 24% of their mean size"}}], "parts_of_the_first_static_energy_kJ_per_mol": {"parting_the_rigid_molecules_in_rev-vdW-DF2": 172.1, "their_relaxing_in_the_gas_in_rev-vdW-DF2": -9.3, "the_D4_term_of_r²SCAN-D4": 86.1, "the_D4_term_of_PBE0-D4": 136.3}, "in_rev-vdW-DF2": {"mean_bonds_Å": {"relaxed_crystal": {"Hf–Cl": 2.442, "Hf–N": 2.194}, "gas": {"Hf–Cl": 2.41, "Hf–N": 2.208}}, "crystal": {"density_g_per_cm3": 1.628, "short_contacts_between_molecules_Å": {"H···H": 2.09, "C···C": 3.29, "C···H": 2.77}, "space_group": "P2_1/c", "hall_symbol": "-P 2ybc", "cell_Å_and_degrees": [14.217, 12.038, 15.938, 90.0, 118.047, 90.0], "fractional_sites": "Hf 0.7879 0.3005 0.1484; Cl 0.9485 0.3123 0.1316; Cl 0.6672 0.3164 0.9767; N 0.8007 0.0403 0.3092; N 0.7070 0.5797 0.2387; N 0.8551 0.2229 0.2887; N 0.8331 0.4602 0.2230; N 0.7670 0.1217 0.1581; N 0.6706 0.3911 0.1767; C 0.7015 0.9825 0.2849; C 0.8845 0.0215 0.4057; C 0.7834 0.6427 0.3199; C 0.6111 0.6396 0.1751; C 0.9775 0.3175 0.4386; C 0.8519 0.6184 0.1301; C 0.8098 0.0513 0.0370; C 0.6322 0.0105 0.0270; C 0.7976 0.9146 0.1471; C 0.5647 0.4169 0.2662; C 0.5771 0.2352 0.1993; C 0.4724 0.3837 0.0874; C 0.8654 0.2724 0.3766; C 0.9025 0.5490 0.2212; C 0.7516 0.0245 0.0952; C 0.5726 0.3614 0.1828; C 0.8081 0.1239 0.2540; C 0.7348 0.4802 0.2134; H 0.6698 0.0099 0.3331; H 0.7143 0.8918 0.2931; H 0.6421 0.0011 0.2116; H 0.9030 0.9317 0.4145; H 0.8616 0.0482 0.4598; H 0.9570 0.0659 0.4169; H 0.8480 0.5881 0.3685; H 0.7422 0.6761 0.3586; H 0.8184 0.7135 0.2998; H 0.5614 0.5885 0.1132; H 0.6324 0.7163 0.1494; H 0.5638 0.6641 0.2105; H 0.0363 0.2499 0.4693; H 0.0015 0.3713 0.3961; H 0.9795 0.3664 0.4978; H 0.8309 0.5653 0.0673; H 0.9082 0.6828 0.1330; H 0.7785 0.6598 0.1209; H 0.7805 0.1294 0.9973; H 0.7967 0.9840 0.9858; H 0.8961 0.0594 0.0843; H 0.5882 0.9880 0.0658; H 0.5984 0.0882 0.9877; H 0.6192 0.9437 0.9751; H 0.8812 0.9224 0.2023; H 0.7953 0.8542 0.0942; H 0.7515 0.8789 0.1797; H 0.6398 0.4073 0.3327; H 0.5021 0.3745 0.2764; H 0.5441 0.5054 0.2547; H 0.5883 0.1906 0.1443; H 0.5015 0.2065 0.1955; H 0.6421 0.2133 0.2700; H 0.4585 0.4723 0.0687; H 0.4010 0.3520 0.0902; H 0.4796 0.3394 0.0303; H 0.8425 0.2143 0.4172; H 0.8086 0.3424 0.3569; H 0.9742 0.5081 0.2264; H 0.9300 0.6043 0.2834"}, "gas": {"Hf(C9H20N3)2Cl2": {"search": "The learned potential OrbMol-v2 relaxed 40 shaken starts, with any groups turned, and no other isomer tried. DFT relaxed the shape that it has in the crystal's start, and the potential's lowest. They ended within 0.3 kJ/mol.", "ligand_atoms_at_bonding_distance": "Hf has 2 Cl and 4 N", "dipole_D": 7.37, "structure_Å": "Hf -0.558 -0.135 0.342; Cl -1.597 -1.398 2.091; Cl -2.516 1.134 -0.323; N 2.817 1.678 1.552; N -0.110 -2.210 -3.086; N 1.574 -0.263 0.888; N -0.215 -2.074 -0.682; N 0.393 1.549 1.386; N 0.005 -0.162 -1.794; C 3.085 3.008 1.043; C 3.925 1.024 2.222; C 0.585 -3.474 -3.213; C -1.040 -1.888 -4.152; C 2.992 -2.281 0.878; C -2.240 -3.527 -0.981; C -1.373 2.100 2.975; C -0.410 3.889 1.529; C 0.910 2.908 3.459; C 1.605 0.185 -3.709; C 1.261 1.891 -1.938; C -0.563 1.493 -3.574; C 2.668 -0.946 0.210; C -0.801 -3.397 -0.475; C -0.078 2.612 2.318; C 0.556 0.804 -2.769; C 1.630 1.015 1.303; C -0.099 -1.499 -1.896; H 2.197 3.399 0.535; H 3.915 2.969 0.312; H 3.378 3.707 1.848; H 4.802 0.893 1.562; H 3.608 0.043 2.595; H 4.240 1.638 3.086; H 1.113 -3.497 -4.183; H -0.098 -4.346 -3.179; H 1.333 -3.571 -2.416; H -1.692 -1.065 -3.840; H -1.677 -2.767 -4.363; H -0.529 -1.610 -5.092; H 3.350 -2.142 1.909; H 2.086 -2.904 0.917; H 3.768 -2.822 0.313; H -2.879 -2.762 -0.514; H -2.649 -4.517 -0.723; H -2.303 -3.409 -2.073; H -2.139 1.868 2.222; H -1.777 2.873 3.648; H -1.178 1.190 3.563; H 0.485 4.344 1.080; H -1.125 3.656 0.725; H -0.869 4.638 2.193; H 1.212 1.977 3.965; H 0.403 3.543 4.201; H 1.811 3.442 3.135; H 2.381 -0.343 -3.132; H 2.095 0.991 -4.278; H 1.173 -0.517 -4.433; H 0.559 2.352 -1.226; H 1.653 2.681 -2.597; H 2.104 1.461 -1.374; H -1.037 0.813 -4.293; H -0.147 2.339 -4.145; H -1.336 1.874 -2.892; H 3.567 -0.309 0.151; H 2.359 -1.142 -0.833; H -0.789 -3.568 0.611; H -0.173 -4.189 -0.921"}}}, "run_times": ["r²SCAN single point on a molecule, to choose its spin, in VASP (67 atoms): 71 s on 32 vCPUs (Intel Xeon).", "rev-vdW-DF2 relaxation of a crystal and its cell in VASP (268 atoms): 1,622 s on 32 vCPUs (AMD EPYC).", "single points on a crystal, up to r²SCAN+rVV10, in VASP (268 atoms): 544 s on 32 vCPUs (Intel Xeon).", "single points on a crystal, up to PBE0, in VASP (268 atoms): 2,972 s on 32 vCPUs (AMD EPYC).", "rev-vdW-DF2 single point on a molecule in its crystal's shape, in VASP (67 atoms): 257 s on 32 vCPUs (AMD EPYC).", "a search of a molecule's shapes, with the learned potential OrbMol-v2 (67 atoms): 194 s on 8 vCPUs (Intel Xeon).", "rev-vdW-DF2 relaxation of a molecule in VASP, 2 runs (67 atoms): 584 to 1,193 s each on 32 vCPUs (AMD EPYC).", "single points on a molecule, up to r²SCAN+rVV10, in VASP (67 atoms): 700 s on 32 vCPUs (AMD EPYC).", "single points on a molecule, up to PBE0, in VASP (67 atoms): 327 s on 32 vCPUs (Intel Xeon)."]}